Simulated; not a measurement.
{"formula": "Sr2Y2Sn2S", "space_group": "I4/mmm", "property": "optical response and colour of a metal", "method": {"name": "r²SCAN", "program": "dft", "known_error": "In our tests on 21 metals, its reflectance near 633 nm missed the measured one by 4 percentage points in the median, but by 19 to 28 in copper, TiN and AuAl₂, and in an earlier test by 38 in VN."}, "notes": ["The spectrum is that of independent particles, without local fields or spin–orbit coupling. The free electrons' damping isn't calculated, but taken as 0.1 eV. The transitions between bands are smeared by 0.1 eV, and their lifetimes, which would smooth peaks and dips, are left out.", "A reflectance is a flat surface's at normal incidence, and the colour is that of its mirror reflection in daylight. They and ε are means over polarisations. The film is free-standing and has that mean ε, and the sunlight is AM1.5G. The sphere is far smaller than the wavelength, and a value for a range is a mean over photon energy. The dip is the lowest clear local minimum from 390 to 750 nm, and its place is only rough.", "The lowest plasmon is taken as the first energy at which ε₁ rises through zero with an ε₂ under 2, or under 5 if that zero is sharp. The strongest peak of energy loss can lie far higher. Over 8 eV ε₁ often grazes zero, so the plasmon can be many eV wide, and another zero could have counted. Its energy hasn't been tested against measurement."], "structure": {"cell": {"a": 5.158, "c": 17.227}, "sites": [["Sr", "4e", 0, 0, 0.1766], ["Y", "4c", 0, 0.5, 0], ["Sn", "4e", 0, 0, 0.3769], ["S", "2a", 0, 0, 0]], "relaxed_in": "r²SCAN", "starting_structure": "a calculated one from the Alexandria database"}, "values": {"unscreened_plasma_energy_of_free_electrons_eV": 1.82, "least_unscreened_plasma_energy_over_polarisations_eV": 1.29, "polarisation_of_plasmon_and_onset": "across c", "lowest_plasmon_eV": 12.43, "interband_onset_eV": null, "reflectance_percent": {"450 nm": 43, "550 nm": 38, "633 nm": 43, "650 nm": 43}, "permittivity_at_633_nm": {"ε1": 4.6, "ε2": 14}, "dip_in_reflectance": {"wavelength_nm": 390, "reflectance_percent": 35}, "interband_ε2": {"0.5 eV": 11, "0.75 eV": 5.2, "1 eV": 13, "1.25 eV": 14, "1.5 eV": 14, "2 eV": 13, "3 eV": 8.6, "5 eV": 5.2}, "colour_CIELAB": {"L*": 70, "a*": 2, "b*": -3, "C*": 3}, "sunlight_absorbed_by_an_opaque_piece_percent": 58, "daylight_through_a_10_nm_film_percent": 36, "width_of_hyperbolic_range_eV": 0.0, "absorption_of_a_small_sphere_in_water_um2_per_um3": {"400 to 700 nm": 18, "700 to 1350 nm": 5.4}, "mean_interband_ε2_from_800_to_2500_nm": 11}, "ground_state": {"method": "r²SCAN", "program": "dft", "energy_above_hull_meV_per_atom": 87, "magnetic_order": "none"}, "notes_on_the_results": {"notes": ["The free electrons' plasma energy is 1.82 eV (2.0 across c and 1.3 along c). The plasmon is given for light polarised across c, where the crystal conducts best. That polarisation's ε₁ first rises through zero at 0.62 eV, but with an ε₂ of 8.2 that is too damped to count as a plasmon. The lowest zero that is sharp, or has little loss, is the plasmon at 12.43 eV.", "Up to 8 eV, the mean ε₂ of the transitions between bands has a local peak of 15 at 1.6 eV. For light polarised across c, the ε₂ of the transitions between bands is already over 1 at 0.3 eV, the lowest energy that is looked at, so no onset is given. A clear window, in which it stays under 1 just above the plasmon, is looked for only where the plasmon lies under 5 eV.", "At 633 nm, depending on the polarisation, it reflects 44% across c and 41% along c, a contrast of 3 points.", "The absorption of a small sphere of it in water has no strong, clear peak between 0.5 and 5 eV, but rises to 80 μm² per μm³ by 5 eV. The sphere's plasmon needs ε₁ near −3.5 and a small ε₂.", "From 4.15 eV to 4.54 eV, ε₁ is negative for one polarisation and positive for another, and that is the widest of several such stretches. But to count as hyperbolic it has to be larger in size than ε₂ in both, and no such range is 0.05 eV wide. Within that stretch it comes nearest at 4.28 eV, where ε is 0.44 + 6.2i across c and −1.7 + 7.4i along c."]}, "run_times": {"this_property": ["r²SCAN single point with independent-particle optics (7 atoms, 288 k-points, 144-point k-mesh for the optics, 121 bands, k·p interpolation between the k-points): 35 s on 4 vCPUs (AMD EPYC)."]}}